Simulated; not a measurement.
{"formula": "Na6CoS4", "space_group": "P6_3mc", "property": "band gap", "method": {"name": "HSE06, without phonons or spin–orbit coupling", "program": "dft", "known_error": "In our tests on 44 magnetic insulators of 3d metals, HSE06 missed the measured gap, mostly an edge of absorption, by 0.7 eV on average, and was usually too wide."}, "notes": ["Whether the gap is direct is judged in the zone of the magnetic cell, which is twice as large as the crystal's primitive cell and folds its bands.", "HSE06 can open a false gap in a magnetic chalcogenide, pnictide or intermetallic compound of V, Cr, Fe, Co or Ni that is really a metal, or make a real gap far too wide: in one of our tests three times the measured one.", "Excitations within a partly filled d shell can absorb light far below this gap.", "The remaining notes are on the crystal's structure and ground state.", "r²SCAN can choose the wrong magnetic order, or give one to a crystal that really has none."], "structure": {"cell": {"a": 8.859, "c": 6.85}, "sites": [["Na", "6c", 0.1472, 0.8528, 0], ["Na", "6c", 0.4696, 0.5304, 0.3273], ["Co", "2b", "1/3", "2/3", 0.7115], ["S", "2b", "1/3", "2/3", 0.0507], ["S", "6c", 0.1893, 0.8107, 0.6044]], "relaxed_in": "r²SCAN", "starting_structure": "a measured one from the Crystallography Open Database"}, "values": {"band_gap_eV": 3.25, "gap_type": "direct", "least_direct_gap_eV": 3.25}, "ground_state": {"method": "r²SCAN", "program": "dft", "energy_above_hull_meV_per_atom": 0, "band_gap_eV": 1.71, "magnetic_order": "antiferromagnetic"}, "run_times": {"this_property": ["HSE06 single point with band energies (44 atoms, 8 k-points, bands at 4 k-points, spin-polarised): 2.0 min on 32 vCPUs (AMD EPYC)."]}}